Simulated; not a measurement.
{"step": "Si–H + HF → Si–F + H₂", "site": "a dangling bond on Si, backed by three Si", "place": "0.6 Å into the Si from interface 1, the upper (001) face of Si under HfSiO₄", "stack": "HfSiO₄ on Si(001)", "series": ["a molecule that takes the H off one passivated site (at H114, a dangling bond on Si, backed by three Si) in a stack of HfSiO₄ on Si(001), by the molecule", "the step X–H + HF → X–F + H₂ (X is the site's own atom), at the dangling bonds in a stack of HfSiO₄ on Si(001)"], "model": "The clean cell has 234 atoms and is 10.9 × 10.9 Å in the plane. It repeats 17 Å of Si and 16 Å of amorphous HfSiO₄, with no vacuum. The cell is a periodic stack of 17 Å of Si(001), at its own r²SCAN lattice in the plane, and 16 Å of amorphous HfSiO₄, of about 5.5 g/cm³. The channel's two faces have 24 Si–O and 4 Si–H bonds, and 2 Si–Si between their own atoms. The film has just enough oxygen to close every shell. The learned potentials NEP89 and PET-MAD melted the film and cooled it over about 160 ps, with restraints that kept the faces' chosen bonds, the layers and a small dipole, and kept it from crystallising. It was chosen from several such quenches for a clean gap and a weak field in the channel, in r²SCAN. r²SCAN made and undid 24 defects in it, to let it settle, and relaxed its atoms and its period. A real interface has many local structures, and this is only one model.", "method": "Plane-wave PAW DFT in our DFT code, with waves that fade out about a cutoff of 510 eV and end at 561, the one k-point (¼, ¼, ¼) and 0.01 eV of Gaussian smearing. A model of springs sketched routes for this step, with its possible partners and the sides from which they meet. A learned potential followed those, and proposed 3 routes. The meta-GGA r²SCAN took a single point at each one's top, and relaxed the ends of the lowest 2, with all atoms free in a fixed lattice. It ran a climbing-image nudged elastic band of five inner images on 2 of them, and the one with about the lowest top is given, with a preference for the named bonds and for low ends. The screened hybrid HSE06 then relaxed that route's ends and band again. The values in the double range-separated hybrid HISS are single points on HSE06's structures. The values in r²SCAN+rVV10 and the GGA RPBE are single points on r²SCAN's structures. The periodic images of each stage's fitted dipole are removed by this study's own model of layered dielectrics. Every functional's start, top and end were solved with a search for lower electronic states. This is one step at one site of one model, and another mechanism can be lower. The energies have no vibrations, tunnelling or temperature.", "known_errors": "Against 10 measured activation energies of H₂'s reaction with dangling bonds and of the H's loss, with zero-point terms, HSE06 was 0.35 eV off on average (16% of their size). That missed our marks, but beat predicting no change between like cases. The others' mean misses were: HISS 0.36 eV (17%), r²SCAN 0.39 eV (18%). At the Si and Ge of a channel, its barriers counted from H₂ in the gas were on average 0.33 eV too low (21%), and its energies to free an H atom 0.48 eV too high (18%). Some of the measured barriers count from H₂ dissolved in the oxide, which could move that first error by 0.1 eV (6%) either way. Those are all in Si, SiGe, SiC or SiO₂, and no other material's, passivant's or step's energy was checked. In 162 cases drawn at random, a wider search from another seed found a top over 0.1 eV lower in r²SCAN for 11, by up to 1.05 eV (65% of its barrier). In 124 cases, VASP's r²SCAN barrier on the same structures differed by 0.01 eV on average (0.9%). A site alone was relaxed once from the clean stack's structure, with no search for lower forms. ", "conventions": "The reaction energy is the end's less the start's. Each is this route's own local minimum, with the reactants or the products side by side, and their lowest form can lie well under it. Atoms keep their numbers in the clean stack, but for added ones and the site's own H, which follow those, and z runs across the layers. Each near atom is given in one periodic image, so a bond may cross the cell's edge. An IAO charge is an atom's charge in our DFT code's intrinsic atomic orbitals.", "bonds_in_HSE06": {"broken": ["Si103–H235", "Hf134–F236", "F236–H237"], "formed": ["Si103–F236", "H235–H237"]}, "barrier_eV": {"HSE06": 1.44, "HISS": 1.54, "r²SCAN": 1.3, "r²SCAN+rVV10": 1.29, "RPBE": 1.11}, "reverse_barrier_eV": {"HSE06": 1.68, "HISS": 1.8, "r²SCAN": 1.59, "r²SCAN+rVV10": 1.55, "RPBE": 1.39}, "reaction_energy_eV": {"HSE06": -0.24, "HISS": -0.26, "r²SCAN": -0.29, "r²SCAN+rVV10": -0.26, "RPBE": -0.28}, "eV over the neutral passivated site alone and HF in the gas": {"start": {"HSE06": -0.17, "HISS": -0.24, "r²SCAN": -0.4, "r²SCAN+rVV10": -0.58, "RPBE": 0.19}, "top": {"HSE06": 1.27, "HISS": 1.3, "r²SCAN": 0.9, "r²SCAN+rVV10": 0.71, "RPBE": 1.3}, "end": {"HSE06": -0.41, "HISS": -0.5, "r²SCAN": -0.69, "r²SCAN+rVV10": -0.84, "RPBE": -0.09}}, "eV over the neutral passivated site alone and H₂ in the gas": {"start": {"HSE06": 0.47, "HISS": 0.45, "r²SCAN": 0.43, "r²SCAN+rVV10": 0.3, "RPBE": 0.77}, "top": {"HSE06": 1.9, "HISS": 1.98, "r²SCAN": 1.73, "r²SCAN+rVV10": 1.58, "RPBE": 1.88}, "end": {"HSE06": 0.22, "HISS": 0.18, "r²SCAN": 0.15, "r²SCAN+rVV10": 0.04, "RPBE": 0.49}}, "reaction_energy_between_the_separated_parts_eV": {"HSE06": -0.64, "HISS": -0.68, "r²SCAN": -0.83, "r²SCAN+rVV10": -0.88, "RPBE": -0.57}, "agreement_of_the_functionals": {"spread_of_the_barrier": "0.43 eV, or 30% of HSE06's barrier", "all_give_the_reaction_energy_one_sign": true}, "paths": {"HSE06": {"distance_along_it_angstrom": [0.0, 1.41, 2.97, 4.36, 5.92, 6.97, 8.34], "uncorrected_energy_eV": [0.0, 0.4, 1.46, 0.32, -0.12, -0.13, -0.24], "lengths_angstrom": {"Si103–H235": [1.48, 1.53, 1.88, 2.42, 2.54, 2.66, 3.12], "Si103–F236": [3.03, 2.92, 2.21, 1.63, 1.61, 1.6, 1.6], "Hf134–F236": [2.33, 2.27, 2.2, 3.19, 3.76, 3.86, 3.96], "H235–H237": [2.14, 1.25, 0.78, 0.75, 0.75, 0.75, 0.74], "F236–H237": [0.97, 0.98, 1.96, 2.01, 2.34, 2.42, 2.55]}}, "r²SCAN": {"distance_along_it_angstrom": [0.0, 1.2, 2.07, 3.28, 4.75, 6.43, 8.21], "uncorrected_energy_eV": [0.0, 0.24, 0.93, 1.32, 0.2, -0.13, -0.28], "lengths_angstrom": {"Si103–H235": [1.48, 1.51, 1.7, 1.89, 2.46, 2.58, 3.14], "Si103–F236": [3.02, 3.03, 2.88, 2.24, 1.63, 1.61, 1.6], "Hf134–F236": [2.32, 2.31, 2.05, 2.17, 3.23, 3.8, 3.92], "H235–H237": [2.14, 1.38, 0.85, 0.78, 0.74, 0.75, 0.74], "F236–H237": [0.97, 0.97, 1.52, 2.07, 2.04, 2.39, 2.53]}}}, "hydrogen's_vibrations_in_r²SCAN": {"moving_atoms_with_all_others_held": ["H235", "H237"], "harmonic_modes_per_cm": {"start": [557, 707, 762, 915, 2226, 2971], "top": [161, 373, 476, 666, 897, 3825], "end": [178, 319, 394, 408, 470, 4371]}, "note": "The top's unstable mode needs atoms that are held here, so it isn't among these, and the top's zero-point term keeps a mode too many.", "zero_point_energy_to_add_eV": {"barrier": {"H": -0.108, "D": -0.076}, "reverse_barrier": {"H": 0.016, "D": 0.011}, "reaction_energy": {"H": -0.124, "D": -0.088}}}, "rates": {"about": "Estimates as (kT/h) exp(−barrier/kT), with any zero-point term above, and with no entropy or tunnelling. They are for atoms that already lie as at that end, so the supply of a reactant isn't in them. A barrier under 0.15 eV has none, nor has a path with no top between its ends, or an end that is held or that lies over a dip. The isotope ratio is from the harmonic partition functions of the modes above. An error of 0.1 eV is a factor of 18 at 125 °C, and of 6 at 400 °C.", "forward at 125 °C": {"log10_per_second": {"HSE06": -3.9, "HISS": -5.2, "r²SCAN": -2.2, "r²SCAN+rVV10": -2.0, "RPBE": 0.2}, "spread_in_decades": 5.4, "rate_over_that_with_D_for_every_moving_H": 1.7}, "forward at 400 °C": {"log10_per_second": {"HSE06": 3.2, "HISS": 2.4, "r²SCAN": 4.2, "r²SCAN+rVV10": 4.3, "RPBE": 5.6}, "spread_in_decades": 3.2, "rate_over_that_with_D_for_every_moving_H": 1.2}, "reverse at 125 °C": {"log10_per_second": {"HSE06": -8.5, "HISS": -10.1, "r²SCAN": -7.4, "r²SCAN+rVV10": -6.9, "RPBE": -4.9}, "spread_in_decades": 5.2, "rate_over_that_with_D_for_every_moving_H": 1.1}, "reverse at 400 °C": {"log10_per_second": {"HSE06": 0.4, "HISS": -0.4, "r²SCAN": 1.1, "r²SCAN+rVV10": 1.4, "RPBE": 2.6}, "spread_in_decades": 3.0, "rate_over_that_with_D_for_every_moving_H": 1.1}}, "electrons_in_HSE06": {"gap of Si, eV": 1.13, "start": {"iao_charges": {"H235": -0.08, "F236": -0.43, "H237": 0.46, "Si103": 0.07}}, "top": {"iao_charges": {"H235": 0.02, "F236": -0.56, "H237": 0.15, "Si103": 0.36}}, "end": {"iao_charges": {"H235": -0.05, "F236": -0.53, "H237": 0.05, "Si103": 0.61}}}, "ends_in_HSE06": {"start": [{"atom": "H235", "bonds_angstrom": {"Si103": 1.477}}, {"atom": "F236", "bonds_angstrom": {"H237": 0.965, "Hf134": 2.327}, "bond_angles_degrees": [118.0]}, {"atom": "H237", "bonds_angstrom": {"F236": 0.965}}, {"atom": "Si103", "bonds_angstrom": {"H235": 1.477, "Si92": 2.328, "Si93": 2.349, "Si104": 2.418}, "bond_angles_degrees": [103.7, 106.6, 107.0, 111.6, 113.3, 114.7]}], "end": [{"atom": "H235", "bonds_angstrom": {"H237": 0.745}}, {"atom": "F236", "bonds_angstrom": {"Si103": 1.601}}, {"atom": "H237", "bonds_angstrom": {"H235": 0.745}}, {"atom": "Si103", "bonds_angstrom": {"F236": 1.601, "Si93": 2.335, "Si92": 2.348, "Si104": 2.379}, "bond_angles_degrees": [102.3, 107.4, 107.8, 109.4, 114.3, 114.9]}]}, "near_atoms_in_HSE06_angstrom": {"start": {"H237": [0.99, 0.2, 1.34], "H235": [-0.05, 0.41, -0.52], "F236": [1.83, 0.39, 0.92], "O135": [-0.53, -0.11, 1.84], "Si103": [0.57, 0.79, -1.81], "Si127": [-1.46, 1.21, 2.27], "Si191": [-0.73, -1.57, 2.6], "O209": [-0.84, 2.55, 1.6], "O215": [0.09, -2.74, 1.8], "Si93": [1.55, -1.05, -2.87], "Si92": [-1.19, 1.77, -2.98], "O109": [-2.66, -2.2, -0.09], "O203": [-3.0, 1.01, 1.81], "O202": [2.0, 1.06, 3.33], "Si104": [2.29, 2.47, -1.58], "Hf134": [3.17, 2.05, 1.85], "O115": [2.7, 2.62, -0.01], "O183": [3.33, -1.6, 2.06], "O205": [-0.1, -1.3, 4.09], "O111": [-2.95, 3.03, -0.18], "Si98": [-3.04, -2.7, -1.58], "Si100": [-2.31, 3.39, -1.64], "O174": [-1.38, 1.43, 3.84], "O106": [4.32, -0.93, -1.23], "O110": [-4.74, 1.04, -0.79], "Si84": [-2.58, 0.34, -4.27], "O171": [4.78, 0.67, 1.56], "Hf178": [-4.42, 1.96, 0.87], "Si89": [-3.99, -1.09, -3.04], "Si162": [4.7, -0.82, 2.29], "Si88": [2.8, 0.27, -4.42], "Si87": [0.12, 3.14, -4.37], "Si99": [5.33, 0.17, -1.89]}, "top, those over 0.1 Å from the start": {"H237": [0.0, 0.0, 0.0], "H235": [-0.37, -0.13, -0.67], "F236": [1.76, 0.78, 0.4], "O135": [-0.78, -0.13, 1.83], "Si103": [0.9, 0.87, -1.64], "Si127": [-1.58, 1.21, 2.32], "Si191": [-0.86, -1.57, 2.59], "O209": [-0.93, 2.54, 1.64], "O215": [-0.01, -2.72, 1.8], "Si93": [1.64, -1.04, -2.82], "Si92": [-1.07, 1.71, -2.79], "O203": [-3.15, 1.1, 1.91], "O202": [1.92, 1.03, 3.21], "Si104": [2.47, 2.69, -1.63], "Hf134": [3.02, 2.02, 1.69], "O115": [2.82, 2.99, -0.09], "Si84": [-2.49, 0.35, -4.19], "O171": [4.68, 0.69, 1.45], "Si162": [4.63, -0.79, 2.2]}, "end, those over 0.1 Å from the start": {"H237": [-2.08, -0.11, -0.44], "H235": [-2.25, 0.46, -0.88], "F236": [0.43, 0.33, -0.32], "O135": [-0.77, -0.12, 1.88], "Si103": [0.7, 0.75, -1.84], "Si127": [-1.57, 1.21, 2.34], "O209": [-0.91, 2.56, 1.7], "Si93": [1.62, -1.1, -2.94], "O203": [-3.14, 1.12, 1.92], "O202": [2.0, 1.07, 3.21], "O115": [2.63, 2.39, 0.01], "O183": [3.28, -1.52, 2.01], "O174": [-1.46, 1.42, 3.92]}}, "other_routes_in_r²SCAN": ["Its top lies 0.21 eV over the given one's."], "run_times": ["r²SCAN relaxation in our DFT code (234 atoms): 97 s on 16 vCPUs (AMD EPYC).", "r²SCAN single point with a search for lower states in our DFT code, 5 runs (234 to 236 atoms): 191 to 510 s each on 16 vCPUs (AMD EPYC, AMD EPYC 9755, Intel Xeon).", "sketches of the reaction's routes from a model of springs: 6 s on 2 vCPUs (AMD EPYC).", "searches for saddles and their ends with a learned potential, and not DFT (236 atoms): 120 s on one shared H100.", "r²SCAN single point in our DFT code, 3 runs (236 atoms): 69 to 187 s each on 16 vCPUs (Intel Xeon).", "r²SCAN relaxation of a reaction's end in our DFT code, 5 runs (234 to 236 atoms): 71 to 392 s each on 16 vCPUs (AMD EPYC, Intel Xeon, Intel Xeon 6975P-C).", "r²SCAN elastic band in our DFT code, 2 runs (236 atoms): 950 to 3,880 s each on 16 vCPUs (AMD EPYC, Intel Xeon).", "HSE06 relaxation in our DFT code (234 atoms): 419 s on 16 vCPUs (AMD EPYC).", "HSE06 single point with a search for lower states in our DFT code (234 atoms): 46 s on one H200.", "HSE06 relaxation of a reaction's end in our DFT code, 2 runs (236 atoms): 348 to 380 s each on 16 vCPUs (AMD EPYC).", "HSE06 elastic band in our DFT code (236 atoms): 2,487 s on 32 vCPUs (AMD EPYC).", "HSE06 single point with a search for lower states in our DFT code, 3 runs (236 atoms): 1,001 to 1,416 s each on 32 vCPUs (AMD EPYC, Intel Xeon).", "HSE06 relaxation of a reaction's end in our DFT code (234 atoms): 15 s on one H100.", "HSE06 single point with a search for lower states in our DFT code (234 atoms): 49 s on one H100.", "HISS single point with a search for lower states in our DFT code, 3 runs (236 atoms): 1,154 to 1,874 s each on 32 vCPUs (AMD EPYC, Intel Xeon).", "HISS single point with a search for lower states in our DFT code, 2 runs (234 atoms): 67 to 94 s each on one H100.", "RPBE single point with a search for lower states in our DFT code, 5 runs (234 to 236 atoms): 123 to 641 s each on 16 vCPUs (AMD EPYC, Intel Xeon, Intel Xeon 6975P-C).", "r²SCAN+rVV10 single point with a search for lower states in our DFT code, 5 runs (234 to 236 atoms): 152 to 241 s each on 16 vCPUs (AMD EPYC, Intel Xeon, Intel Xeon 6975P-C).", "r²SCAN displacements of hydrogen in our DFT code, 3 runs (236 atoms): 464 to 1,104 s each on 16 vCPUs (Intel Xeon, Intel Xeon 6975P-C)."]}